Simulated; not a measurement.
{"formula": "Gd(OH)3", "space_group": "P6_3/m", "property": "relaxed structure and formation energy", "method": {"name": "r²SCAN", "program": "dft", "known_error": "On oxides and halides in our tests, it missed measured formation enthalpies by 0.07 eV per atom and volumes by 1% on average. Its competing phases and elements may have used one too. Put on one zero, their energies agreed within 0.13 meV per atom in nine of ten, but about one magnetic run in fifty ended in another state."}, "notes": ["A learned potential took the relaxation's first steps, and DFT finished it. No distortion of lower symmetry was looked for, except any that an order of spins or orbitals brings, so the crystal may be unstable against one.", "The hull is built from a list of measured and predicted phases of these elements, in the same method. Most of those were relaxed by a learned potential and then loosely by DFT, which in a few left the potential's cell as it was.", "The formation energy leaves out zero-point energy, which matters with so much hydrogen.", "The formation energy is relative to ferromagnetic hcp Gd, O₂ molecules and H₂ molecules.", "Its gap is called direct or indirect in the zone of the magnetic cell, which is twice as large as the crystal's primitive cell and folds its bands.", "The gap in r²SCAN is typically 20 to 30% too narrow, by our tests.", "r²SCAN can choose the wrong magnetic order, or give one to a crystal that really has none."], "structure": {"cell": {"a": 6.339, "c": 3.609}, "sites": [["Gd", "2c", "1/3", "2/3", 0.25], ["O", "6h", 0.3943, 0.311, 0.25], ["H", "6h", 0.276, 0.1399, 0.25]], "relaxed_in": "r²SCAN", "before_relaxation": {"source": "a measured one from the Crystallography Open Database", "space_group": "P6_3/m", "cell": {"a": 6.329, "c": 3.631}, "sites": [["Gd", "2c", "1/3", "2/3", 0.25], ["O", "6h", 0.3935, 0.3107, 0.25], ["H", "6h", 0.26, 0.13, 0.25]]}}, "values": {"formation_energy_eV_per_atom": -2.065, "energy_above_hull_meV_per_atom": 0, "cohesive_energy_eV_per_atom": 4.86, "band_gap_eV": 4.31, "gap_is_direct": true, "least_direct_gap_eV": 4.31, "density_g_per_cm3": 5.51, "volume_Å3_per_atom": 8.97, "magnetic_order": "antiferromagnetic", "kind_of_order_is_decided_in_this_method": true, "net_moment_μB_per_formula_unit": 0.0, "dimensions_of_bonding": 3, "is_polar": false, "nearest_neighbours_Å": {"O–H": 0.96, "Gd–O": 2.45}, "neighbours": {"Gd": "9 O (6 at 2.45 and 3 at 2.47 Å) [GdO₉ tricapped trigonal prism]", "O": "1 H at 0.96 Å and 3 Gd (2 at 2.45 and 1 at 2.47 Å)", "H": "1 O at 0.96 Å, facing 2 O at 2.37 Å (O–H···O 115°)"}, "shortest_distances_of_other_pairs_Å": {"Gd–Gd": 3.61}, "lowest_mixture_of_other_formulas": [{"formula": "GdO(OH)", "space_group": "P2_1/m", "share_of_atoms": 0.571, "formation_energy_eV_per_atom": -2.782, "structure_is_from": "the Materials Project"}, {"formula": "H2O", "space_group": "Cmc2_1", "share_of_atoms": 0.429, "formation_energy_eV_per_atom": -1.045, "structure_is_from": "the Materials Project"}], "energy_above_that_mixture_meV_per_atom": -28}, "measured": ["Measured at an unlisted temperature: a = 6.329 Å and c = 3.631 Å (Beall et al., Journal of Inorganic and Nuclear Chemistry 39, 65, 1977; COD 4031383). The relaxed volume is 0.3% smaller. In the measured cell, the relaxed fractional coordinates put every atom within 0.09 Å of its measured place.", "The measured standard entropy is 18.09 J/(K·mol of atoms), at 298 K (quoted by Pan and Zhu, arXiv:2405.03515, 2024).", "Measured: density 5.56 g/cm³.", "Measured: saturation moment per atom 0.9986 μB (powder, in a saturating field, 2 K, SQUID magnetisation).", "Measured: volume 9.00 Å³/atom (diffraction)."], "notes_on_the_results": {"notes": ["The lowest orders that were compared lie within 1 meV per magnetic atom of each other, so in this method the crystal would order only below about 10 K, if at all, unless other pairs of spins couple more strongly.", "Through its 9 O, Gd shares faces with 2 Gd, and edges with 6 Gd.", "Another structure of this formula, one built by analogy in space group P-1, is level with the crystal, and has nearly the same volume.", "The relaxed crystal is itself among the listed phases, one from the Materials Project, and the Materials Project or the COD lists a sample in its space group."]}, "run_times": {"relaxation_and_ground_state": ["r²SCAN single point, 5 runs (14 atoms, spin-polarised): from 8 s (112 k-points) to 13 s (360 k-points) on 4 vCPUs (AMD EPYC), summing to 46 s.", "r²SCAN single point, 6 runs (spin-polarised): from 6 s (28 atoms, 56 k-points, light settings) to 11 s (28 atoms, 180 k-points) on 16 vCPUs (AMD EPYC), summing to 49 s.", "r²SCAN relaxation (14 atoms, 112 k-points, spin-polarised, 8 steps): 8 s on 16 vCPUs (AMD EPYC).", "r²SCAN single point with band energies, 2 runs (28 atoms, 180 k-points, spin-polarised): 10 s (bands at 4 k-points) and 17 s (bands at 74 k-points) on 16 vCPUs (AMD EPYC).", "Together these used 25 vCPU-minutes."]}}